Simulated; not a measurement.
{"formula": "Li2AuTl", "space_group": "F-43m", "property": "Seebeck coefficient against doping and temperature", "of": {"carriers": "holes"}, "method": {"name": "Boltzmann equation at a constant relaxation time, on r²SCAN's bands with spin–orbit coupling", "program": "The DFT code and BoltzTraP2 26.3.1", "known_error": "In our tests on six undoped semimetals at 300 K, it had the wrong sign in four, and missed the measured coefficients by 9 to 177 μV/K. In later tests with the DFT code on ScAs and WSi₂, whose bands overlap by over 1 eV, it had the right signs, and missed their small coefficients by up to 7 μV/K. Our only test on a doped crystal whose bands overlap by over 0.1 eV in r²SCAN was Cu₃SbSe₄, which is really a semiconductor, and there it missed measured coefficients by up to 340 μV/K."}, "notes": ["Each mass is that of one parabolic band with as many holes and the same conductivity or Seebeck coefficient. Those are of the holes alone, and count the undoped crystal's own among them. The Seebeck mass is null where no such band was found.", "While one sign of carrier conducts, the coefficient depends on how the relaxation time changes with energy, and not on its length. The second set of values has scattering in proportion to the density of states, which in doped crystals missed measurements by more, nearly always falling short, and sometimes had the wrong sign. Among undoped semimetals it had the measured sign in CoSi, NbP, NbAs, TaAs and ScAs, but on r²SCAN's bands not in Fe₂VAl.", "Doping only moves the Fermi level in the static crystal's bands, which is crude at 10²¹ per cm³. Phonon drag and polarons are left out, and whether the crystal can be so doped or so heated isn't calculated.", "The remaining notes are on the crystal's structure and ground state.", "A real form can lie above another if it is made at high pressure or temperature. DFT can also misrank two forms, as r²SCAN puts rutile above anatase, and hcp Co above bcc."], "caution": "Some of these results are doubtful; see the notes after them.", "values": {"net_doping_per_cm3": [1e+18, 1e+19, 1e+20, 1e+21], "seebeck_coefficient_microvolt_per_K": {"300 K": [0, 0, 0, -1], "600 K": [-1, -1, -1, -1], "900 K": [-1, -1, -1, -2]}, "seebeck_coefficient_with_scattering_by_density_of_states_microvolt_per_K": {"300 K": [-2, -2, -2, -2], "600 K": [-4, -4, -4, -5], "900 K": [-7, -7, -7, -7]}, "conductivity_over_relaxation_time_1e18_per_ohm_m_s": {"300 K": [980, 980, 980, 970], "600 K": [970, 970, 970, 970], "900 K": [970, 970, 970, 970]}, "undoped_seebeck_coefficient_microvolt_per_K": {"300 K": 0, "600 K": -1, "900 K": -1}, "undoped_seebeck_coefficient_with_scattering_by_density_of_states_microvolt_per_K": {"300 K": -2, "600 K": -4, "900 K": -7}, "undoped_conductivity_over_relaxation_time_1e18_per_ohm_m_s": {"300 K": 980, "600 K": 970, "900 K": 970}, "undoped_carriers_of_each_sign_per_cm3": {"300 K": 9.9e+21, "600 K": 9.9e+21, "900 K": 9.9e+21}, "fermi_level_below_the_valence_band_top_eV": {"300 K": [2.96, 2.96, 2.96, 3.01], "600 K": [2.96, 2.96, 2.96, 3.01], "900 K": [2.95, 2.95, 2.96, 3.01]}, "conductivity_mass_in_electron_masses": {"300 K": [0.47, 0.47, 0.47, 0.48], "600 K": [0.47, 0.47, 0.47, 0.48], "900 K": [0.47, 0.47, 0.47, 0.48]}, "seebeck_mass_in_electron_masses": {"300 K": [null, null, null, null], "600 K": [null, null, null, null], "900 K": [0.25, 0.25, 0.24, 0.22]}, "overlap_of_these_bands_eV": 4.24}, "structure": {"cell": {"a": 6.584}, "sites": [["Li", "4a", 0, 0, 0], ["Li", "4c", 0.25, 0.25, 0.25], ["Au", "4b", 0.5, 0.5, 0.5], ["Tl", "4d", 0.75, 0.75, 0.75]], "relaxed_in": "r²SCAN", "starting_structure": "a measured one from the Crystallography Open Database"}, "ground_state": {"method": "r²SCAN", "program": "dft", "energy_above_hull_meV_per_atom": 6, "magnetic_order": "none"}, "notes_on_the_results": {"notes": ["The undoped crystal's own electrons and holes change the coefficient by 10 μV/K or more up to 10²¹ per cm³ at 300 K, up to 10²¹ at 600 K and up to 10²¹ at 900 K, and the second set's often at heavier doping and lower temperature too. Those values, of which some even have their sign reversed, hang on the overlap, and on giving electrons and holes the same relaxation time. r²SCAN can close a real gap. HSE06 gives these bands no gap.", "The bands have an overlap of 4.24 eV, against an overlap of 5.19 eV without spin–orbit coupling. A narrow gap or an overlap can change much with the method, and these results with it.", "Within 0.3 eV of their top, the valence bands have maxima at a point near k = (0.04, 0.04, 0.04) (one valley). Here k is in the reciprocal axes of the conventional cell. Valleys with a barrier of under 15 meV between them count as one.", "BoltzTraP2 interpolated the bands from 634 k-points that symmetry leaves distinct, and misses further points in and around the overlap by about 2 meV.", "If the real crystal has a gap, even HSE06 may leave it too narrow or closed, since the structure was relaxed without one, which can move the bonds that set it.", "The undoped values hang on the overlap, and the coefficient above all on the assumption that electrons and holes have the same relaxation time.", "No doping that was calculated gives the coefficient the carriers' own sign, so they have no power factor.", "The remaining notes are on the crystal's structure and ground state.", "Another structure of this formula, one from the Materials Project in space group Fm-3m, lies 6 meV per atom below the crystal."]}, "run_times": {"this_property": ["r²SCAN+SOC single point with band energies (4 atoms, 9×9×9 k-mesh, bands at 29 k-points): 13 s on 4 vCPUs (Intel Xeon).", "r²SCAN+SOC single point with band energies, 3 runs (4 atoms, 9×9×9 k-mesh): from 11 s (bands at 144 k-points) to 12 s (bands at 246 k-points) on 16 vCPUs (AMD EPYC), summing to 35 s.", "BoltzTraP2, band interpolation and Boltzmann transport (4 atoms, 10 bands, 634 irreducible k-points): 34 s on 4 vCPUs (AMD EPYC).", "BoltzTraP2, band interpolation and search for valleys (4 atoms, 10 bands, 634 irreducible k-points): 31 s on 4 vCPUs (AMD EPYC).", "Together these used 15 vCPU-minutes."]}}